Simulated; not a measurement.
{"formula": "CrBON", "space_group": "Pmc2_1", "property": "altermagnetism and spin splitting", "method": {"name": "r²SCAN", "program": "dft", "known_error": "Its classing of a given order agreed with a second analysis for all 137 antiferromagnets in our tests, so it is as sure as the calculated order and structure."}, "notes": ["In the calculated order, spins are opposed in all of the Cr–Cr pairs at 2.62 Å and in none at 2.65 Å. The real crystal's pattern can be another.", "The remaining notes are on the crystal's structure and ground state.", "r²SCAN can choose the wrong magnetic order, or give one to a crystal that really has none."], "caution": "The crystal's structure or ground state is in some doubt; see the notes after the results.", "values": {"is_altermagnet": false, "largest_spin_moment_within_a_sphere_μB": 2.58, "best_other_order_less_best_altermagnet_meV_per_magnetic_atom": -2.0}, "structure": {"cell": {"a": 2.653, "b": 5.465, "c": 4.601}, "sites": [["Cr", "2a", 0, 0.1144, 0], ["B", "2b", 0.5, 0.3907, 0.4247], ["O", "2a", 0, 0.255, 0.5251], ["N", "2b", 0.5, 0.3708, 0.0893]], "relaxed_in": "r²SCAN", "starting_structure": "a calculated one from the Open Quantum Materials Database"}, "ground_state": {"method": "r²SCAN", "program": "dft", "energy_above_hull_meV_per_atom": 549, "magnetic_order": "antiferromagnetic"}, "notes_on_the_results": {"notes": ["It isn't an altermagnet, since a translation takes one spin's atoms to the other's, which makes the two spins' bands the same at every k-point. Of the orders that were searched, the best altermagnet lies 2 meV per Cr higher.", "The remaining notes are on the crystal's structure and ground state.", "Another structure of this formula, one from OQMD in space group Pmc2_1 too but with its atoms arranged differently, lies 227 meV per atom below the crystal.", "Without a U, the gap in r²SCAN of a compound with moments on an open d shell can be several times too narrow."]}}